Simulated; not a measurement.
{"formula": "La3Pd4Sb4", "space_group": "Immm", "property": "Bader charges", "method": {"name": "r²SCAN, with Bader's analysis of the density", "program": "our DFT code", "known_error": "In our tests on over 100 crystals, our DFT code's and VASP's mean charges of an element differed by 0.01 e in the median, and by about 0.3 e at most, in perchlorates, where our DFT code's match a calculation with all the electrons."}, "notes": ["Sites are numbered by element in the order of the structure's list, and are given only where an element's atoms differ by 0.05 e or more.", "A Bader charge is not an oxidation state: in a salt it's usually smaller, and in an alloy it also counts how the atoms share the space.", "Our own script averages the atoms' charges, and gives any maximum of the density on a bond between two like atoms of a non-metal or metalloid to those atoms.", "Electrons between the atoms, as in an electride, count as an atom's unless the density has a maximum there.", "The values leave out spin–orbit coupling."], "values": {"mean_charges_e": {"La": 1.6, "Pd": -0.75, "Sb": -0.45}, "charges_of_unlike_sites_e": {"Pd1": -0.6, "Pd2": -0.9, "Sb1": -0.63, "Sb2": -0.27}, "mean_basin_volumes_Å3": {"La": 23.5, "Pd": 22.7, "Sb": 27.5}}, "structure": {"cell": {"a": 4.412, "b": 4.628, "c": 26.568}, "sites": [["La", "2a", 0, 0, 0], ["La", "4j", 0.5, 0, 0.3454], ["Pd", "4i", 0, 0, 0.2529], ["Pd", "4j", 0.5, 0, 0.0957], ["Sb", "4i", 0, 0, 0.4458], ["Sb", "4j", 0.5, 0, 0.1942]], "relaxed_in": "r²SCAN", "starting_structure": "a calculated one from the Alexandria database"}, "ground_state": {"method": "r²SCAN", "program": "our DFT code", "energy_above_hull_meV_per_atom": 39, "magnetic_order": "none"}, "run_times": {"this_property": ["Our DFT code, r²SCAN single point with Bader charges (11 atoms, 432 k-points): 19 s on 16 vCPUs (AMD EPYC)."]}}